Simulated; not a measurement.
{"formula": "Rb2TlErF6", "space_group": "P2_1/c", "property": "refractive index and optical absorption", "method": {"name": "r²SCAN by independent particles, moved to HSE06's gap, without excitons, local fields, phonons or spin–orbit coupling", "program": "our DFT code", "known_error": "We have no test with 4f electrons held in the core, and in our tests on 54 other crystals with direct gaps over 1.2 eV, it missed the refractive index measured below the gap by 3% on average."}, "notes": ["The onsets share the error of HSE06's gap. In our tests on ten halides of Tl or Pb, HSE06 without spin–orbit coupling missed the measured gap by 0.3 eV on average, either way.", "Coordinates of k are in the reciprocal axes of the conventional cell.", "The remaining notes are on the crystal's structure and ground state.", "Er is calculated as trivalent, with its 4f electrons held in the core, so their moment and levels are left out. Its PAW file is pslibrary's, regenerated with an added f projector that was set by agreement with VASP.", "The gap in r²SCAN is usually too narrow, but the 4f levels that are left out, above all Pr's and Tb's, can really lie inside a wide gap, and make the real one narrower still."], "structure": {"cell": {"a": 6.522, "b": 6.776, "c": 11.271, "beta": 124.8}, "sites": [["Rb", "4e", 0.2311, 0.049, 0.7471], ["Tl", "2a", 0, 0, 0], ["Er", "2d", 0.5, 0, 0.5], ["F", "4e", 0.191, 0.1765, 0.4563], ["F", "4e", 0.2644, 0.7433, 0.4337], ["F", "4e", 0.3857, 0.0511, 0.2824]], "relaxed_in": "r²SCAN", "starting_structure": "a calculated one from the Alexandria database"}, "values": {"refractive_index_at_long_wavelengths": 1.54, "electronic_permittivity": 2.36, "refractive_index_at_589_nm": 1.55, "birefringence_at_long_wavelengths": 0.003, "birefringence_at_589_nm": 0.004, "abbe_number": 48, "onset_of_direct_absorption_at_1_per_μm_eV": 6.4, "onset_above_band_gap_eV": 0.01, "onset_of_direct_absorption_at_10_per_μm_eV": 6.51, "direct_absorption_at_589_nm_per_μm": 0, "efficiency_of_an_ideal_solar_cell_0.5_μm_thick_by_direct_absorption_percent": 0.0}, "ground_state": {"method": "r²SCAN", "program": "our DFT code", "energy_above_hull_meV_per_atom": 34, "magnetic_order_without_4f_moments": "none"}, "notes_on_the_results": {"notes": ["Every transition is moved up by 0.80 eV, which makes the least direct gap 6.39 eV, as in HSE06. That is also its band gap.", "The transition across r²SCAN's least direct gap, at the zone-boundary point k = (0.5, 0, 0), is allowed: its Kane energy 2|p|²/m is 2.03 eV, as a mean over polarisations. Several states lie at each end, and the Kane energy is summed over those at one end.", "The polarisations' onsets lie close together: their spread, from where one reaches 1 per μm to where all do, is 0.04 eV.", "Up to 13 eV, the mean ε₂, smoothed by 0.1 eV, has 5 peaks, of which the lowest in energy and the most prominent are 2.2 at 6.8 eV, 2.7 at 7.6 eV, 1.8 at 9.4 eV and 3.0 at 11.0 eV.", "With Tl, spin–orbit coupling could lower the edge by anything from almost nothing to about 1.2 eV, and no value from this spectrum is corrected for that. The 4f electrons of Er are held in the core, so every transition from or to them is missing, and the real crystal can absorb light below these onsets."]}, "run_times": {"this_property": ["Our DFT code, HSE06 single point with band energies (20 atoms, 18 k-points, bands at 9 k-points): 3.9 min on 16 vCPUs (Intel Xeon).", "Our DFT code, r²SCAN single point with independent-particle optics (20 atoms, 48 k-points, 24-point k-mesh for the optics, 179 bands, k·p interpolation between the k-points): 2.3 min on 4 vCPUs (Intel Xeon).", "Our DFT code, r²SCAN single point with independent-particle optics (20 atoms, 48 k-points, 1 k-point for the optics, 61 empty bands): 52 s on 4 vCPUs (Intel Xeon).", "Together these used 75 vCPU-minutes."]}}